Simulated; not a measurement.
{"formula": "PbS", "space_group": "Fm-3m", "property": "core-level shift in X-ray photoemission", "of": {"line": "Pb 4f", "reference": "lead, in space group 225"}, "method": {"name": "r²SCAN without spin–orbit coupling, with a core electron taken out of one atom in a supercell of 32 atoms, and the valence electrons relaxed (ΔSCF). Our own script subtracts the reference crystal's result", "program": "VASP 6.6.1, with our DFT code and pydefect 0.10.1 for a charged supercell's images", "known_error": "In our tests on 31 lines of mostly covalent crystals with a gap and no oxygen or halogen, it missed the measured shifts by 0.3 eV on average, usually too high, and by about 0.9 in diamond, AlN and ZnS, while in ionic oxides most shifts were about 1 eV too high."}, "notes": ["The hole leaves the supercell charged. The screening part includes a correction of +0.15 eV for its periodic images, with the electrons' permittivity of 14.4 that our DFT code gives in r²SCAN.", "Counted from the valence band's top, as the known error's measurements of such crystals are too, a shift tells as much of that top as of the atom's charge. Counted from the Fermi level, as most spectra are, the line would lie higher by up to that top's real distance from the conduction band. The top is r²SCAN's, whose error differs between kinds of state, so a small shift between two crystals with unlike tops may be the functional's.", "A positive shift is a higher binding energy than the reference's. The initial-state part is from the level's depth in the ground state, and the screening part is positive where the hole is screened less well than in the reference. Satellites, vibrations and surfaces are left out.", "The level's depth is from the crystal's own cell, and the screening part from two runs of the supercell with the same settings, with the hole and without. There the hole's atom is a species of its own, and the others may have softer PAW files.", "The reference was calculated at its measured structure.", "The remaining notes are on the crystal's structure and ground state.", "The ground state's two gaps alone don't show whether spin–orbit coupling has inverted the bands.", "Without spin–orbit coupling, the gap in r²SCAN+rVV10 of a compound of Pb, Bi or Po can be far wider than the real one, as it is in PbTe and Bi₂Te₃.", "With spin–orbit coupling a gap in r²SCAN+rVV10 is usually too narrow, unless the bands are inverted, so it needn't be nearer the real one than the gap without."], "structure": {"cell": {"a": 5.941}, "sites": [["Pb", "4a", 0, 0, 0], ["S", "4b", 0.5, 0.5, 0.5]], "relaxed_in": "r²SCAN+rVV10", "starting_structure": "a measured one from the Crystallography Open Database"}, "values": {"binding_energy_from_the_valence_band_top_eV": 137.43, "binding_energy_shift_eV": 0.53, "initial_state_part_eV": -0.29, "screening_part_eV": 0.83, "counted_from": "the valence band's top", "reference_counted_from": "the Fermi level"}, "ground_state": {"method": "r²SCAN+rVV10", "program": "our DFT code", "energy_above_hull_meV_per_atom": 0, "magnetic_order": "none"}, "run_times": {"this_property": ["Our DFT code, r²SCAN DFPT permittivity and Born charges with their ground state (2 atoms, 9×9×9 k-mesh, 9×9×9 k-mesh for the density and further k-points of its own for the field's response): 21 s on 4 vCPUs (AMD EPYC).", "pydefect, image-charge correction: 2 s on 4 vCPUs (AMD EPYC).", "Its runs, timed or not, include those on its reference."]}}